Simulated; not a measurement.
{"material": "A monolayer of GeSe, of SnS's type, at −2% biaxial strain", "series": ["A monolayer of GeSe: the biaxial strain changes"], "method": "Plane-wave PAW DFT in VASP, with static nuclei and a dipole correction, for a free-standing layer. It's relaxed in r²SCAN+rVV10 at 600 eV and 10×10 k-points, and everything is relaxed again in each of r²SCAN, PBEsol and LDA. In PBEsol and LDA, in which some of its forms have small gaps, the energies of its path and forms are instead from single points on those structures, with 20×20 k-points. The strain is from each method's own relaxed lattice (positive is tensile), and is held. No larger cell was tried, so an antipolar or other form could lie lower. HSE06 gives single points on the r²SCAN+rVV10 structures, at 350 eV and 8×8 k-points. Levels are generalised Kohn–Sham ones, on the mesh and the lines of symmetry, or for HSE06 on its mesh and at the main method's edges and valleys. Spin–orbit coupling is left out unless it's named, and starts with spin were tried in r²SCAN+rVV10. The layer's type of structure is assumed, and it may never have been made in that form. The polar form is tested by shaking it and relaxing it again without symmetry, in one cell. A reversal is the same in every cell, on the polar form's lattice. Its path is a climbing-image elastic band without symmetry, by way of the lowest of several forms that lie midway between the polarities. Any other of those that lies under that band's top gets a band too, and the lowest top, to within 1%, is the barrier. It's tested for a lower way beside it, by its curvatures or, if it's a midway form, by a shake. HSE06's barrier is only the highest of its energies at the summits and wells of r²SCAN+rVV10's path, and not its own saddle's. Real layers switch by nuclei and moving walls, so the barrier gives no coercive field or Curie temperature. The FFT grids are set by hand, so that compared runs share them, and VASP warns wherever one is under its accurate size.", "definitions": "The layer has two puckered planes, in a rectangular cell of 4 atoms. Its polar shift is the metals' along x (armchair), against the chalcogens that they face across the layer. The polarisation is the dipole per area, from Berry phases on the straight way from no shift, and the effective charge is a metal's share of that dipole over the shift. The barrier is the top of the path over the polar form, with that form's lattice held.", "known_errors": ["Against measurements, r²SCAN+rVV10's mean absolute error, as a share of their mean, is 0.4% for lattice constants (16 values; 8% in changes between like cases, with 15 of 16 the right way; mark met); 21% for polar displacements in the types of NbOI₂ and CuInP₂S₆ (8 values, mostly too low; 33% in changes between like cases, with 5 of 5 the right way; mark missed); 5% for the metals' pairing in NbOI₂'s type (3 values, mostly too high; 16% in changes between like cases, with 3 of 3 the right way; mark met); and it's right on whether one cell is polar, antipolar or centred for 17 of 17 compounds (mark met). The marks are our own, and were set beforehand. Nearly all those measurements are of bulk crystals, and some at room temperature. They don't include the lattices of SnS, SnSe, GeS or GeSe, on which the methods differ far more.", "Polarisations and barriers weren't checked against measurements. In an early sample of these monolayers, r²SCAN+rVV10's barriers differ from the RPA's by 4.6% (4 cases, mostly above, and 8% at worst). A barrier depends steeply on the lattice. Repeats with other shakes and four times the search found no lower form, and moved the relaxed barriers by up to 0.2 meV a cell in SnS, GeSe and In₂Se₃, and 2.5 meV (0.9%) in CuInP₂S₆.", "In an early sample, Quantum ESPRESSO differs from VASP by 0.1% (2 cases, mostly below, and 0.8% at worst) in the polarisation, and 3.0% (2 cases, and 47% at worst) in the barrier. Each such percentage is the sum of the differences' sizes over the sum of the values'. A later case can differ by more than the sample's worst.", "Band edges and gaps weren't checked against measurements. These methods' gaps, HSE06's included, are usually under a free layer's quasiparticle gap."], "doubts": ["Some of these results are doubtful; see the notes after them."], "verdict": {"r²SCAN+rVV10": "The polar form is a local minimum.", "r²SCAN": "The polar form is a local minimum.", "PBEsol": "The polar form is a local minimum.", "LDA": "The polar form is a local minimum.", "methods_agree_on_whether_it_has_a_stable_polar_form": "yes", "lower_forms": "Another form, listed below or met on the path of reversal, lies under it by at least 92 meV a cell in r²SCAN+rVV10 and 51 meV a cell in r²SCAN."}, "form_relaxed_from_a_polar_start": {"r²SCAN+rVV10": {"lattice_A": [4.523, 3.697], "thickness_A": 2.58, "polar_shift_A": 0.518}, "r²SCAN": {"lattice_A": [4.658, 3.678], "thickness_A": 2.61, "polar_shift_A": 0.588}, "PBEsol": {"lattice_A": [3.989, 3.864], "thickness_A": 2.69, "polar_shift_A": 0.176}, "LDA": {"lattice_A": [3.945, 3.834], "thickness_A": 2.67, "polar_shift_A": 0.166}, "r²SCAN+rVV10_bonds_A": ["Ge: 1 Se at 2.53, 2 Se at 2.54, 2 Se at 3.34"], "tension_along_x_and_y_N_per_m": {"r²SCAN+rVV10": [-0.88, -1.57], "r²SCAN": [-0.78, -1.45], "PBEsol": [-1.36, -1.88], "LDA": [-1.52, -2.02]}, "polarisation_pC_per_m": {"r²SCAN+rVV10": 505.0, "r²SCAN": 525.0, "PBEsol": 241.0, "LDA": 240.0, "HSE06": 499.0}, "effective_charge_e": {"r²SCAN+rVV10": 5.1, "r²SCAN": 4.8, "PBEsol": 6.6, "LDA": 6.8, "HSE06": 5.0}, "gap_eV": {"r²SCAN+rVV10": 1.221, "r²SCAN": 1.474, "PBEsol": 0.52, "PBEsol with spin–orbit coupling": 0.492, "LDA": 0.474, "HSE06": 1.491}, "valence_and_conduction_edges_against_the_vacuum_above_eV": {"r²SCAN+rVV10": [-4.666, -3.445], "r²SCAN": [-4.888, -3.414], "PBEsol": [-3.951, -3.431], "PBEsol with spin–orbit coupling": [-3.946, -3.454], "LDA": [-4.051, -3.577], "HSE06": [-4.785, -3.294]}, "their_places": {"r²SCAN+rVV10": ["0.80 of the way from Γ to X", "0.80 of the way from Γ to Y"], "PBEsol with spin–orbit coupling": ["0.80 of the way from Γ to X", "0.81 of the way from Γ to Y"], "HSE06": ["0.80 of the way from Γ to X", "0.80 of the way from Γ to Y"]}}, "other_forms'_energies_on_that_lattice_meV_per_cell": {"with no polar shift": {"r²SCAN+rVV10": 450.55, "r²SCAN": 625.62, "PBEsol": 9.35, "LDA": 7.69, "HSE06": 428.76}, "with the shift turned along y": {"r²SCAN+rVV10": 449.9, "r²SCAN": 622.89, "PBEsol": 9.45, "LDA": 7.82}, "with the cell's two metals shifted opposite ways": {"r²SCAN+rVV10": 221.19, "r²SCAN": 236.36, "PBEsol": "relaxes to no shift", "LDA": "relaxes to no shift"}, "relaxed from a start with the two planes slid opposite ways, and the metals close together between the chalcogens": {"r²SCAN+rVV10": -92.24, "r²SCAN": -51.32, "PBEsol": 89.48, "LDA": 112.85}}, "reversal_with_the_lattice_held": {"barrier_meV_per_cell": {"r²SCAN+rVV10": 341.16, "r²SCAN": 448.52, "PBEsol": 9.45, "LDA": 7.82, "HSE06": 316.22}, "methods_agree_that_the_top_is_above_the_polar_form": "yes", "route": {"r²SCAN+rVV10": "By the form with the cell's two metals shifted opposite ways, with a top on each side of that.", "r²SCAN": "By the form with the cell's two metals shifted opposite ways, with a top on each side of that.", "PBEsol": "By the form with the shift turned along y, which is its top to within 0.5 meV.", "LDA": "By the form with the shift turned along y, which is its top to within 0.5 meV."}, "r²SCAN+rVV10_path": {"note": "The second half is the first one's image.", "distance_over_all_atoms_A": [0.0, 0.14, 0.36, 0.55, 0.76, 0.98], "energy_meV_per_cell": [0.0, 27.5, 239.9, 341.2, 253.9, 221.2], "polar_shift_A": [0.52, 0.47, 0.31, 0.17, 0.04, 0.0], "bonds_at_the_top_A": ["Ge: 1 Se at 2.48, 1 Se at 2.75, 1 Se at 2.89, 1 Se at 2.96, 1 Se at 3.10", "Ge: 1 Se at 2.51, 1 Se at 2.59, 1 Se at 2.60, 1 Se at 3.27, 1 Se at 3.28"], "largest_force_left_at_the_top_eV_per_A": 0.02}}, "r²SCAN+rVV10_structure_relaxed_from_a_polar_start": {"cell_A": [[4.5234, 0.0, 0.0], [0.0, 3.6969, 0.0], [0.0, 0.0, 17.0]], "fractional_positions": {"Ge": "0.1027 0.0000 0.5758; 0.6027 0.5000 0.4242", "Se": "0.4882 0.5000 0.5699; 0.9882 0.0000 0.4301"}}, "notes_on_the_results": {"doubts": ["In r²SCAN+rVV10 and r²SCAN the Berry phase can't be followed from no shift, as when the gap closes on the way. A polarisation is then given only if its last points are smooth, on the smallest branch that points the way in which it grows.", "In r²SCAN+rVV10 and r²SCAN the gap closes with no polar shift or at the top, so those energies depend more on the k-mesh."]}, "run_times": ["r²SCAN+rVV10 relaxation in VASP (4 atoms): 1,174 s on 32 vCPUs (Intel Xeon).", "r²SCAN+rVV10 relaxation in VASP, 8 runs (4 atoms): 215 to 723 s each on 16 vCPUs (AMD EPYC, Intel Xeon).", "r²SCAN+rVV10 single point and bands in VASP (4 atoms): 124 s on 32 vCPUs (Intel Xeon).", "r²SCAN+rVV10 elastic band in VASP, 2 runs (4 atoms): 1,775 to 1,825 s each on 32 vCPUs (AMD EPYC).", "r²SCAN+rVV10 Berry phases in VASP (4 atoms): 331 s on 32 vCPUs (Intel Xeon).", "r²SCAN relaxation in VASP, 8 runs (4 atoms): 325 to 583 s each on 16 vCPUs (AMD EPYC, Intel Xeon).", "r²SCAN single point and bands in VASP (4 atoms): 118 s on 32 vCPUs (Intel Xeon).", "r²SCAN elastic band in VASP, 2 runs (4 atoms): 1,347 to 2,171 s each on 32 vCPUs (AMD EPYC).", "r²SCAN Berry phases in VASP (4 atoms): 329 s on 32 vCPUs (AMD EPYC).", "PBEsol relaxation in VASP, 6 runs (4 atoms): 141 to 417 s each on 8 vCPUs (AMD EPYC, Intel Xeon).", "PBEsol single point and bands in VASP (4 atoms): 89 s on 16 vCPUs (AMD EPYC).", "PBEsol single point and bands with spin–orbit coupling in VASP (4 atoms): 273 s on 32 vCPUs (AMD EPYC).", "PBEsol relaxation in VASP, 2 runs (4 atoms): 253 to 354 s each on 16 vCPUs (AMD EPYC).", "PBEsol elastic band in VASP (4 atoms): 653 s on 32 vCPUs (AMD EPYC).", "PBEsol Berry phases in VASP (4 atoms): 199 s on 16 vCPUs (AMD EPYC).", "PBEsol single points in VASP, 5 runs (4 atoms): 75 to 122 s each on 16 vCPUs (AMD EPYC, Intel Xeon).", "PBEsol single points in VASP, 5 runs (4 atoms): 59 to 81 s each on 32 vCPUs (AMD EPYC, Intel Xeon).", "LDA relaxation in VASP, 6 runs (4 atoms): 76 to 392 s each on 8 vCPUs (AMD EPYC, Intel Xeon).", "LDA single point and bands in VASP (4 atoms): 108 s on 16 vCPUs (AMD EPYC).", "LDA relaxation in VASP, 2 runs (4 atoms): 328 to 543 s each on 16 vCPUs (AMD EPYC).", "LDA elastic band in VASP (4 atoms): 719 s on 32 vCPUs (AMD EPYC).", "LDA Berry phases in VASP (4 atoms): 225 s on 16 vCPUs (Intel Xeon).", "LDA single points in VASP, 5 runs (4 atoms): 71 to 112 s each on 16 vCPUs (AMD EPYC, Intel Xeon).", "LDA single points in VASP, 5 runs (4 atoms): 83 to 140 s each on 32 vCPUs (AMD EPYC).", "HSE06 single point in VASP, 4 runs (4 atoms): 354 to 936 s each on 32 vCPUs (AMD EPYC, Intel Xeon).", "r²SCAN+rVV10 single points with spin in VASP, 2 runs (4 atoms): 475 to 701 s each on 16 vCPUs (AMD EPYC).", "HSE06 Berry phases in VASP (4 atoms): 771 s on 16 vCPUs (AMD EPYC)."]}